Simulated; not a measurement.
{"formula": "C4H4N2OS", "space_group": "P2_1/c", "property": "relaxed structure and formation energy", "method": {"name": "r²SCAN+rVV10", "program": "dft", "known_error": "On molecular and organic crystals with hydrogen in our tests, none with a Hubbard U, it put 14 formation energies 0.1 eV per atom below their measured enthalpies, and made volumes 5% too small, on average. Its competing phases and elements may have used any of our builds. Put on one zero, their energies agreed within 0.13 meV per atom in nine of ten, but about one magnetic run in fifty ended in another state."}, "notes": ["The hull is built from a list of measured and predicted phases of these elements, in the same method. Most of those were relaxed by a learned potential and then loosely by DFT, which in a few left the potential's cell as it was.", "The formation energy leaves out zero-point energy, which matters with so much hydrogen, and in our tests those of compounds rich in N–H bonds lay 0.06 to 0.19 eV per atom below their measured enthalpies.", "The cohesive energy is relative to free atoms, and not to free molecules.", "An organic compound can lie far above the hull and still keep, since its bonds change only over high barriers.", "The groups are judged by their atoms' distances, and leave out bonds to metals.", "A label such as C1 counts that element's sites, in the structure's order.", "The formation energy is relative to graphite, H₂ molecules, O₂ molecules, N₂ molecules and orthorhombic S₈.", "In a crystal of molecules, the gap in r²SCAN+rVV10 was typically 35 to 45% narrower than by G₀W₀ in our tests."], "caution": "Some of these results are doubtful; see the notes after them.", "structure": {"cell": {"a": 4.47, "b": 12.323, "c": 9.186, "beta": 88.85}, "sites": [["C", "4e", 0.0645, 0.1589, 0.467], ["C", "4e", 0.0813, 0.6753, 0.6453], ["C", "4e", 0.2755, 0.7268, 0.7342], ["C", "4e", 0.3007, 0.6587, 0.2263], ["H", "4e", 0.046, 0.5884, 0.6475], ["H", "4e", 0.1644, 0.5267, 0.1039], ["H", "4e", 0.2328, 0.1907, 0.0174], ["H", "4e", 0.4087, 0.6815, 0.8102], ["O", "4e", 0.2175, 0.1089, 0.5546], ["N", "4e", 0.0865, 0.2311, 0.9503], ["N", "4e", 0.1392, 0.6093, 0.1198], ["S", "4e", 0.5027, 0.5808, 0.3381]], "relaxed_in": "r²SCAN+rVV10", "before_relaxation": {"source": "a measured one from the Crystallography Open Database", "space_group": "P2_1/c", "cell": {"a": 4.259, "b": 12.419, "c": 9.844, "beta": 91.29}, "sites": [["C", "4e", 0.0673, 0.1579, 0.4663], ["C", "4e", 0.0697, 0.6792, 0.6482], ["C", "4e", 0.2603, 0.7303, 0.7392], ["C", "4e", 0.2897, 0.6558, 0.231], ["H", "4e", 0.026, 0.5933, 0.646], ["H", "4e", 0.152, 0.5256, 0.108], ["H", "4e", 0.239, 0.1942, 0.0191], ["H", "4e", 0.403, 0.6885, 0.8148], ["O", "4e", 0.2151, 0.1087, 0.555], ["N", "4e", 0.0928, 0.2334, 0.9507], ["N", "4e", 0.133, 0.6073, 0.1242], ["S", "4e", 0.4928, 0.5788, 0.3416]]}}, "values": {"formation_energy_eV_per_atom": -0.252, "energy_above_hull_meV_per_atom": 133, "cohesive_energy_eV_per_atom": 4.89, "band_gap_eV": 2.55, "gap_is_direct": true, "least_direct_gap_eV": 2.55, "density_g_per_cm3": 1.68, "volume_Å3_per_atom": 10.54, "magnetic_order": "none", "covalent_groups_of_non_metals_per_formula_unit": {"C4H4N2OS": 1}, "dimensions_of_bonding": 0, "is_polar": false, "nearest_neighbours_Å": {"H–N": 1.03, "C–H": 1.08, "C–O": 1.23, "C–N": 1.35, "C–S": 1.68}, "neighbours": {"C1": "1 O at 1.23 Å and 2 N at 1.37 Å", "C2": "1 H at 1.08 Å, 1 N at 1.35 Å and 1 C at 1.36 Å (N–C–C 121°)", "C3": "1 H at 1.08 Å and 2 C at 1.36 and 1.42 Å (C–C–C 119°)", "C4": "1 N at 1.37 Å, 1 C at 1.42 Å (N–C–C 116°) and 1 S at 1.68 Å", "H1 and H4": "1 C at 1.08 Å", "H2": "1 N at 1.03 Å, facing 1 O at 1.75 Å (N–H···O 173°)", "H3": "1 N at 1.04 Å, facing 1 S at 2.25 Å (N–H···S 171°)", "O": "1 C at 1.23 Å", "N1 and N2": "1 H at 1.03 to 1.04 Å and 2 C at 1.35 to 1.37 Å (C–N–C 122 to 126°)", "S": "1 C at 1.68 Å"}, "lowest_mixture_of_other_formulas": [{"formula": "C", "share_of_atoms": 0.309}, {"formula": "NH4CH2O2N", "space_group": "Ibam", "share_of_atoms": 0.262, "formation_energy_eV_per_atom": -0.731, "structure_is_from": "the Materials Project"}, {"formula": "(NH4)2S5", "space_group": "P2_1/c", "share_of_atoms": 0.223, "formation_energy_eV_per_atom": -0.3, "structure_is_from": "the Materials Project"}, {"formula": "(NH4)2SO4", "space_group": "Pna2_1", "share_of_atoms": 0.134, "formation_energy_eV_per_atom": -0.92, "structure_is_from": "the Materials Project"}, {"formula": "N2", "space_group": "P4_2/mnm", "share_of_atoms": 0.071, "formation_energy_eV_per_atom": -0.047, "structure_is_from": "the Materials Project"}], "energy_above_that_mixture_meV_per_atom": 133}, "measured": ["Measured at 100 K: a = 4.259 Å, b = 12.419 Å, c = 9.844 Å and β = 91.29° (Jarzembska et al., Crystal Growth & Design, 2012; COD 4506048). The relaxed volume is 2.8% smaller. In the measured cell, the relaxed fractional coordinates put every atom within 0.11 Å of its measured place.", "Measured: volume 10.84 Å³/atom (100 K, diffraction)."], "notes_on_the_results": {"notes": ["DFT reaches this structure both by itself and after a learned potential has taken the relaxation's first steps. No distortion of lower symmetry was looked for, except any that an order of spins or orbitals brings, so the crystal may be unstable against one.", "Its cell's c ends 7% shorter than in the measured structure from which it began. The calculation leaves out thermal and zero-point expansion.", "The strongest bonds, judged by their lengths, form separate C₄H₄ON₂S groups, and the shortest contact between those is H–O at 1.75 Å. Between atoms other than H it is O–N at 2.77 Å.", "Another structure of this formula, a measured one (COD 2022072) in space group P-1, made of separate C₄H₄ON₂S molecules whose atoms are bonded differently, lies 7 meV per atom above the crystal.", "The relaxed crystal is itself among the listed phases, and the Materials Project or the COD lists a sample in its space group.", "No moments survive from a start with parallel spins.", "The band gap is direct, at the zone-boundary point k = (0.5, 0, 0). Here k is in the reciprocal axes of the conventional cell."]}, "run_times": {"relaxation_and_ground_state": ["The learned potential PET-MAD, first guess at the structure, which DFT may not use (48 atoms): 28 s on 4 vCPUs (AMD EPYC).", "r²SCAN+rVV10 single point, 2 runs (48 atoms, spin-polarised): 18 s (16 k-points) and 20 s (20 k-points) on 16 vCPUs (Intel Xeon).", "r²SCAN+rVV10 relaxation, 4 runs (48 atoms): from 18 s (20 k-points, 6 steps) to 38 s (16 k-points, 11 steps) on 16 vCPUs (Intel Xeon), summing to 99 s.", "r²SCAN+rVV10 single point with band energies, 3 runs (48 atoms, 20 k-points): from 10 s (bands at 17 k-points) to 44 s (bands at 71 k-points) on 16 vCPUs (Intel Xeon), summing to 77 s.", "Together these used 59 vCPU-minutes."]}}